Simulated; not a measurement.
{"formula": "BaCd2As2", "space_group": "P-3m1", "property": "point defect", "of": {"defect": "Cd on As's site"}, "method": {"name": "r²SCAN+rVV10 supercell at one k-point, searched from several starting structures in PBEsol, corrected for its size, and set against HSE06's band edges", "program": "VASP 6.6.1, with our DFT code for the band edges and the permittivity, and pydefect 0.10.1 for the correction"}, "notes": ["Charges from +3 to −3 were calculated, in a supercell of 50 atoms whose images lie 11.0 Å apart. There, at one mean-value k-point, away from Γ, VASP relaxed 24 defect structures with PBEsol, and then, with r²SCAN+rVV10, the best at each charge that the defect held. A relaxation stops, often at its first step in the second functional, once it is predicted to gain under 4 meV more in the first or 8 meV in the second, and that gain is counted. One that runs out of steps may have up to 50 meV left. The size correction (after Kumagai and Oba) uses a static permittivity of 19 to 23 by axis."], "caution": "Some of these results are doubtful; see the notes after them.", "structure": {"cell": {"a": 4.521, "c": 7.688}, "sites": [["Ba", "1a", 0, 0, 0], ["Cd", "2d", "1/3", "2/3", 0.3708], ["As", "2d", "1/3", "2/3", 0.7367]], "relaxed_in": "r²SCAN+rVV10", "starting_structure": "a calculated one from the Materials Project"}, "values": {"host_band_gap_eV": 0.98, "stable_charges": [3, 2, 1, 0], "further_charges_may_be_stable": true, "transition_levels": [{"charges": "+3/+2", "above_valence_band_eV": 0.01, "below_conduction_band_eV": 0.97}, {"charges": "+2/+1", "above_valence_band_eV": 0.26, "below_conduction_band_eV": 0.73}, {"charges": "+1/0", "above_valence_band_eV": 0.49, "below_conduction_band_eV": 0.49}], "formation_energy_with_fermi_level_at_valence_band_top_eV": {"+3": 1.38, "+2": 1.4, "+1": 1.65, "0": 2.14}, "formation_energy_with_fermi_level_in_mid_gap_eV": 2.14, "growth_for_these_energies": {"favours_the_defect": "most", "chemical_potentials_from_elements_at_0_K_eV": {"Cd": -0.06, "As": -1.02}, "in_equilibrium_with": ["solid BaCd₁₁ from the Materials Project", "solid Ba₂CdAs₂ from the Materials Project"]}, "opposite_growth": {"chemical_potentials_from_elements_at_0_K_eV": {"Cd": -0.43, "As": -0.04}, "in_equilibrium_with": ["solid BaAs₃ from the Materials Project", "solid Ba₃As₁₄ from the Materials Project"], "adds_to_formation_energy_eV": 1.36}, "unpaired_electrons": {"+3": 0, "+2": 1, "+1": null, "0": null}, "capture_of_a_carrier": {"charge_before": 2, "captures": "electron", "zero_phonon_line_eV": 0.73, "relaxation_energy_eV": 0.22, "mean_phonon_energy_meV": 12, "huang_rhys_factor": 18.8, "classical_barrier_to_nonradiative_capture_eV": 0.3, "emission_peak_if_radiative_eV": 0.51, "emission_width_at_300_K_eV": 0.25}}, "ground_state": {"method": "r²SCAN+rVV10", "program": "our DFT code", "energy_above_hull_meV_per_atom": 0, "magnetic_order": "none"}, "notes_on_the_results": {"notes": ["Aligned by the mean electrostatic potential, HSE06's valence-band top lies 0.16 eV below r²SCAN+rVV10's, and its conduction-band bottom 0.15 eV above r²SCAN+rVV10's, whose gap is 0.68 eV with the supercell's settings. Unless it is said below, a deep level stays put while those edges move, so its depth changes by that edge's shift.", "At a charge of −1, it has 4 Cd at 2.72 to 2.82 Å and 3 Ba at 3.35 to 3.38 Å, where As had 4 Cd at 2.74 to 2.81 Å and 3 Ba at 3.30 Å. At a charge of 0, with three unpaired electrons, it has 4 Cd at 2.80 to 2.83 Å and 3 Ba at 3.37 Å, where As had 4 Cd at 2.74 to 2.81 Å and 3 Ba at 3.30 Å. At a charge of +1, it has 4 Cd at 2.76 to 2.95 Å and 3 Ba at 3.43 to 3.55 Å, where As had 4 Cd at 2.74 to 2.81 Å and 3 Ba at 3.30 Å. At a charge of +2, with one unpaired electron, it has 4 Cd at 2.83 to 2.98 Å and 3 Ba at 3.52 to 3.59 Å, where As had 4 Cd at 2.74 to 2.81 Å and 3 Ba at 3.30 Å, and lies 0.3 Å off the site. At a charge of +3, it has 4 Cd at 2.85 to 3.02 Å and 3 Ba at 3.69 to 3.71 Å, where As had 4 Cd at 2.74 to 2.81 Å and 3 Ba at 3.30 Å, and lies 0.4 Å off the site.", "At a charge of +2 the defect can capture an electron from the conduction-band bottom, which frees 0.73 eV. The atoms then move, by 4.5 amu^½ Å in mass-weighted distance, and give 0.22 eV to phonons, so the emission peaks at 0.51 eV. Of that relaxation, 0.07 eV is the correction for the cell's size, mostly for the ions' polarisation beyond it. The motion and its forces are only those within the cell. By the forces that set off that motion, the phonons' mean energy is 12 meV, and so the Huang–Rhys factor is 19. That makes the band 0.12 eV wide at half its height in the cold, and 0.25 eV at 300 K. The two states' parabolas cross 0.30 eV up, which is the classical barrier to capture without light. Any error in HSE06's gap passes into these energies. Stiff modes rule the phonons' mean energy, so the Huang–Rhys factor is a lower bound. In our tests in GaN, this method's emission peaks were 0.15 to 0.9 eV too low.", "The spin isn't settled, since with two unpaired electrons the charge of +1 lies only about 0.01 eV higher than with none; and with one unpaired electron the charge of 0 lies only about 0.01 eV higher than with three; and with two unpaired electrons the charge of −1 lies only about 0.01 eV higher than with none. That near the valence-band top, and at so high a charge, (+3/+2) and (+2/+1) may not lie in the gap at all, given the error of the correction for the cell's size. Not every starting structure settled in the search for a distortion that traps a hole at a charge of −3, so a lower state at a charge of −2 may have been missed.", "The energy at a charge of −1 turns on whether one of its orbitals shifts with a band edge from r²SCAN to HSE06, so neither that nor its levels are settled. Whether a charge more negative than 0 is stable isn't known, since that turns on an energy that this method can't give.", "These numbers aren't settled, and are only for information. With the Fermi level at the valence-band top, the formation energy came out at 2.90 eV at a charge of −1, 4.17 eV at −2 and 5.16 eV at −3. Counted from the valence-band top, the runs put the level (0/−1) at 0.76 eV.", "The level (+3/+2) lies inside r²SCAN's own valence band, and would leave the gap if it moved with that edge to HSE06's. The charge +1 is stable by only 0.12 eV, which is within this method's error, so it may not be stable at all. No charge more positive than +3 was calculated, though it may reach one, so a level may be missing, and the formation energy too high. Each charge's spin was chosen at a k-point that splits degenerate levels, and in PBEsol unless another came close there, so a higher one may be the true one. Only the nearest neighbours are listed, so longer bonds may be left out.", "The remaining notes are on the crystal's structure and ground state.", "Learned potentials relaxed some other structures of this formula and put them higher, and DFT didn't calculate them, so one may still be lower.", "At its size, the gap in r²SCAN+rVV10 is typically 20 to 40% too narrow, by our tests, and can be under half the real one."], "on_the_method": {"known_error": "This sort of defect wasn't checked systematically, but donors' levels deeper than 0.1 eV were 0.4 eV from measured ones on average, and anion vacancies' 0.6 eV; formation energies were 0.5 eV off for Schottky and Frenkel pairs, nearly all in halides, and a like calculation of neutral oxygen vacancies was 0.8 eV off."}}, "run_times": {"this_property": ["Our DFT code, r²SCAN single point, 2 runs (5 atoms): 4 s (75 k-points) and 6 s (320 k-points) on 4 vCPUs (AMD EPYC).", "Our DFT code, r²SCAN single point with band energies, 5 runs (5 atoms, 196 k-points): from 5 s (bands at 6 k-points) to 11 s (bands at 118 k-points) on 4 vCPUs (AMD EPYC), summing to 35 s.", "Our DFT code, HSE06 single point with band energies (5 atoms, 144 k-points, bands at 1 k-point): 22 s on 16 vCPUs (AMD EPYC).", "Our DFT code, r²SCAN single point with band energies (5 atoms, 196 k-points, bands at 4 k-points): 13 s on 4 vCPUs (Intel Xeon).", "Our DFT code, r²SCAN DFPT Γ-point phonons, permittivity and Born charges with their ground state (5 atoms, 320 k-points, 845-point k-mesh for the density and further k-points of its own for the field's response): 42 s on 16 vCPUs (AMD EPYC).", "pydefect, finite-size charge corrections, 30 runs: 2 to 3 s each on 4 vCPUs (AMD EPYC), summing to 71 s.", "Its runs, timed or not, include those on the perfect crystal, and any on an element, but not those behind its hull of competing phases."]}}